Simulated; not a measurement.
{"formula": "Ba2Bi2CuMgF14", "space_group": "C2/c", "property": "electric field gradients and quadrupole couplings", "method": {"name": "r²SCAN+U (U = 3 eV on Cu)", "program": "dft", "known_error": "In our tests on 74 crystals, none a known magnet or with a U, 83 quadrupole couplings lay typically 10% from the measured ones, but small ones can be far off, and in four salts with nearly degenerate d orbitals Fe's Mössbauer splittings were mostly 1.6 to 3 times too large."}, "notes": ["The gradients are for atoms at rest. Vzz is the tensor's principal value of largest size. A coupling is the size of eQVzz/h, for the isotope's tabulated quadrupole moment Q (Stone, IAEA, INDC(NDS)-0833, 2021, and for Bi arXiv:2503.19488). A site's number counts its element's sites in the structure's order. The gradients are calculated with harder PAW data than usual, which can change the gradients at elements other than Bi by about a tenth.", "Spin–orbit coupling is left out, which can move the gradients at and beside Bi. In our tests it moved some heavy elements' by next to nothing, and Bi's in Bi₂Se₃ by over half.", "The gradients are those of the magnetic state, whose order, uneven filling of the orbitals or slight distortion can give a site a gradient or an asymmetry that the structure's symmetry forbids. Where it makes a site's atoms differ, the largest is given. An NQR line leaves out the hyperfine field of that order, which would split it.", "The remaining notes are on the crystal's structure and ground state.", "In our tests on five chlorides and bromides, the gap in r²SCAN with a U was up to 1.5 eV too narrow. We have tested no fluoride, whose gap may be several eV too narrow.", "r²SCAN+U can choose the wrong magnetic order, or give one to a crystal that really has none.", "Where Cu is beyond divalent, the gap and the moments can be false: r²SCAN with a U gave both to LaCuO₃, whose films are paramagnetic metals (Wang et al., arXiv:2504.07369, 2025)."], "caution": "Some of these results are doubtful; see the notes after them.", "structure": {"cell": {"a": 14.325, "b": 5.152, "c": 16.393, "beta": 91.51}, "sites": [["Ba", "8f", 0.1821, 0.4189, 0.3687], ["Bi", "8f", 0.1062, 0.4585, 0.1206], ["Cu", "4a", 0, 0, 0], ["Mg", "4e", 0, 0.9478, 0.25], ["F", "8f", 0.0185, 0.3273, 0.8272], ["F", "8f", 0.0295, 0.1412, 0.395], ["F", "8f", 0.0718, 0.3126, 0.9828], ["F", "8f", 0.1025, 0.1785, 0.2365], ["F", "8f", 0.1399, 0.1751, 0.5565], ["F", "8f", 0.1764, 0.3223, 0.7204], ["F", "8f", 0.2432, 0.1059, 0.9012]], "relaxed_in": "r²SCAN+U (U = 3 eV on Cu)", "starting_structure": "a calculated one from the Materials Project"}, "values": {"sites": {"Ba": {"Vzz_1e21_V_per_m2": 7.31, "asymmetry": 0.39, "isotope": "137Ba", "quadrupole_coupling_size_MHz": 41.7, "highest_NQR_line_MHz": 21.4}, "Bi": {"Vzz_1e21_V_per_m2": -16.1, "asymmetry": 0.72, "Vzz_axis": "at 34° to its shortest bond (to F)", "isotope": "209Bi", "quadrupole_coupling_size_MHz": 164, "highest_NQR_line_MHz": 26.2}, "Cu": {"Vzz_1e21_V_per_m2": -22.5, "asymmetry": 0.06, "isotope": "63Cu", "quadrupole_coupling_size_MHz": 120, "highest_NQR_line_MHz": 59.8}, "Mg": {"Vzz_1e21_V_per_m2": -1.91, "asymmetry": 0.57, "isotope": "25Mg", "quadrupole_coupling_size_MHz": 9.19, "highest_NQR_line_MHz": 2.61}, "F1": {"Vzz_1e21_V_per_m2": -5.92, "asymmetry": 0.81}, "F2": {"Vzz_1e21_V_per_m2": 7.3, "asymmetry": 0.26}, "F3": {"Vzz_1e21_V_per_m2": 7.92, "asymmetry": 0.48}, "F4": {"Vzz_1e21_V_per_m2": 3.91, "asymmetry": 0.78}, "F5": {"Vzz_1e21_V_per_m2": 4.88, "asymmetry": 0.51}, "F6": {"Vzz_1e21_V_per_m2": 6.21, "asymmetry": 0.3}, "F7": {"Vzz_1e21_V_per_m2": 4.75, "asymmetry": 0.63}}}, "ground_state": {"method": "r²SCAN+U", "program": "dft", "energy_above_hull_meV_per_atom": 64, "magnetic_order": "ferromagnetic", "kind_of_order_is_decided_in_this_method": false}, "notes_on_the_results": {"notes": ["By Löwdin's projections, Bi's p orbital along the axis of Vzz holds 0.46 electrons, and the two across it 0.41 each on average. These counts move charge from anions to cations, so they compare only between sites with like neighbours, and to about 0.03 electron. In our tests an imbalance of under 0.2 electron followed the gradient poorly.", "Where the asymmetry is near 1, Vzz's sign and axis say little.", "The remaining notes are on the crystal's structure and ground state.", "The magnetic order is undecided, since the lowest states are too close to rank with confidence.", "The electrons with a U may settle in several states, and this is the lowest that a search found in this cell."]}, "run_times": {"this_property": ["r²SCAN+U single point with electric field gradients (40 atoms, 80 k-points, spin-polarised, 800 eV cutoff): 5.4 min on 16 vCPUs (Intel Xeon).", "r²SCAN+U single point (40 atoms, 80 k-points, spin-polarised): 1.8 min on 16 vCPUs (AMD EPYC).", "Together these used 1.9 vCPU-hours."]}}